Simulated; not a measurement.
{"formula": "Co5ZnAl4", "space_group": "P4/mmm", "property": "Bader charges", "method": {"name": "r²SCAN, with Bader's analysis of the density", "program": "our DFT code", "known_error": "In our tests on over 100 crystals, our DFT code's and VASP's mean charges of an element differed by 0.01 e in the median, and by about 0.3 e at most, in perchlorates, where our DFT code's match a calculation with all the electrons."}, "notes": ["Sites are numbered by element in the order of the structure's list, and are given only where an element's atoms differ by 0.05 e or more.", "A Bader charge is not an oxidation state: in a salt it's usually smaller, and in an alloy it also counts how the atoms share the space.", "Our own script averages the atoms' charges, and gives any maximum of the density on a bond between two like atoms of a non-metal or metalloid to those atoms.", "Electrons between the atoms, as in an electride, count as an atom's unless the density has a maximum there.", "The remaining notes are on the crystal's structure and ground state.", "r²SCAN puts the magnetic metals Cr, Fe and Co too low in energy beside many of their compounds, so one that has been made can seem unstable, most of all where that element is among its competing phases."], "caution": "The crystal's structure or ground state is in some doubt; see the notes after the results.", "structure": {"cell": {"a": 2.849, "c": 14.083}, "sites": [["Co", "1a", 0, 0, 0], ["Co", "2g", 0, 0, 0.1989], ["Co", "2g", 0, 0, 0.3976], ["Zn", "1d", 0.5, 0.5, 0.5], ["Al", "2h", 0.5, 0.5, 0.1001], ["Al", "2h", 0.5, 0.5, 0.3008]], "relaxed_in": "r²SCAN", "starting_structure": "a calculated one from the Alexandria database"}, "values": {"mean_charges_e": {"Co": -1.64, "Zn": 0.13, "Al": 2.01}, "charges_of_unlike_sites_e": {"Co1": -1.99, "Co2": -1.96, "Co3": -1.13}, "mean_basin_volumes_Å3": {"Co": 16.6, "Zn": 11.2, "Al": 5.0}}, "ground_state": {"method": "r²SCAN", "program": "our DFT code", "energy_above_hull_meV_per_atom": 32, "magnetic_order": "antiferromagnetic"}, "notes_on_the_results": {"notes": ["The remaining notes are on the crystal's structure and ground state.", "DFT often gives a metal weak moments that the real one lacks, so this one's may not be real.", "In its magnetic order, a distortion strains the crystal by up to 1.3%, which is averaged out in the structure that is given."]}, "run_times": {"this_property": ["Our DFT code, r²SCAN single point with Bader charges (20 atoms, 392 k-points, spin-polarised): 1.9 min on 16 vCPUs (AMD EPYC)."]}}